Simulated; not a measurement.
{"formula": "RbAgRe2O8", "space_group": "C2/m", "property": "orbital make-up of the electronic states", "method": {"name": "r²SCAN, with Löwdin's projections of the states", "program": "our DFT code", "known_error": "In our tests on 61 crystals, our DFT code and VASP agreed within 0.05 eV on a centre and 1 point on a share nine times in ten, but another choice of orbitals often changes a share by 10 to 60% of itself, and typically moves a centre by 0.1 eV, or by 0.3 for an early metal's d and 0.7 for a metal's p."}, "notes": ["Our DFT code projects the states on free atoms' orbitals, made orthogonal by Löwdin's method, and our own script averages over energy, so counts and shares are approximate.", "A shell's centre is the mean energy of the middle 80% of its filled states, over all its element's atoms, and its marks are the means around their 10% and 90% points. Its count includes its share of the bonds, so a formally empty shell has one too.", "What a shell has below the lowest energy that is counted, as in the 2s bands of N, O and F, is left out, so its count can be short.", "Energies are from the valence-band top, and states are counted down to −12 eV, or −17 for Rb 4p. A shell may have gaps between its marks, so its centre is a mean and needn't be a level. Weight in a distant band can pull a mark far out, and the centre too.", "The shares of the highest filled and the lowest empty state are means over any states that are degenerate with them. Those within 0.3 eV can differ, since a flatter band nearby can outweigh that state.", "The rest of the states lies in shells that aren't named, such as most elements' outer s, or in no orbital, as between the atoms. Most metals' empty p shells aren't projected on, so their neighbours' counts and shares take in part of that weight.", "These states are calculated without spin–orbit coupling, which would split Rb 4p and Re 5d.", "The remaining notes are on the crystal's structure and ground state.", "r²SCAN puts Cu's and Ag's filled d levels too high, so such a compound's gap is typically 0.8 to 1.5 eV too narrow, and can close."], "caution": "The crystal's structure or ground state is in some doubt; see the notes after the results.", "values": {"filled_shells": {"Rb 4p": {"electrons_per_atom": 6.0, "centre_eV": -8.94, "lower_mark_eV": -9.0, "upper_mark_eV": -8.7}, "Ag 4d": {"electrons_per_atom": 9.9, "centre_eV": -1.09, "lower_mark_eV": -2.8, "upper_mark_eV": -0.2}, "Re 5d": {"electrons_per_atom": 3.9, "centre_eV": -5.33, "lower_mark_eV": -5.8, "upper_mark_eV": -4.8}, "O 2p": {"electrons_per_atom": 4.7, "centre_eV": -3.2, "lower_mark_eV": -5.5, "upper_mark_eV": -1.6}}, "shares_within_0.3_eV_of_the_valence_band_top_percent": {"Ag 4d": 66, "O 2p": 28, "Re 5d": 3, "the rest": 3}, "shares_within_0.3_eV_of_the_conduction_band_bottom_percent": {"Re 5d": 46, "O 2p": 36, "the rest": 18}, "shares_of_the_highest_filled_state_percent": {"Ag 4d": 67, "O 2p": 28, "Re 5d": 2, "the rest": 3}, "shares_of_the_lowest_empty_state_percent": {"Re 5d": 46, "O 2p": 31, "the rest": 22}}, "structure": {"cell": {"a": 10.642, "b": 5.812, "c": 7.234, "beta": 113.5}, "sites": [["Rb", "2a", 0, 0, 0], ["Ag", "2d", 0, 0.5, 0.5], ["Re", "4i", 0.2159, 0, 0.6794], ["O", "4i", 0.1601, 0, 0.4201], ["O", "4i", 0.3929, 0, 0.7854], ["O", "8j", 0.1516, 0.2416, 0.7532]], "relaxed_in": "r²SCAN", "starting_structure": "a calculated one from the Alexandria database"}, "ground_state": {"method": "r²SCAN", "program": "our DFT code", "energy_above_hull_meV_per_atom": 39, "magnetic_order": "none"}, "notes_on_the_results": {"notes": ["The highest energy at which Rb 4p holds most of the states is −8.83 eV, and the next band begins 2.70 eV above that.", "The remaining notes are on the crystal's structure and ground state.", "The crystal's relaxation moved far from the starting structure."]}, "run_times": {"this_property": ["Our DFT code, r²SCAN single point with density of states (12 atoms, 100 k-points, 1,296-point k-mesh for the density of states): 44 s on 16 vCPUs (Intel Xeon)."]}}